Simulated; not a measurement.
{"material": "Ni₃In with Ga on 1 of 6 In sites", "family": "alloyed compounds of solder joints and wire bonds", "design": {"compound": "Ni3In", "pad_additive": "none", "pad_percent": 50, "solder_additive": "Ga", "solder_percent": 10}, "formula": "Ni18In5Ga", "started_from": "a structure of the plain compound from a list of calculated crystals, which a learned potential may have relaxed", "space_group_of_that_start": "P6_3/mmc", "method": "r²SCAN, at 0 K, with the cell and atoms relaxed and without spin–orbit coupling", "check_against_measurements": {"summary": "For plain compounds the change of volume passed its check against diffraction, where differences between two missed by 1.6 percentage points (root mean square, 106 crystals), or 2.1 for those of Fe and Co (19). So did an additive's effect on it in alloys without Fe or Co, missing by 0.8 in 10 series. The heat was compared with calorimetry on 52 crystals, and on 11 additions, whose effects it missed by 3.7 kJ for each mole of atoms, against a bar of 2.5, and the energy above rivals is unchecked.", "properties": {"change of volume": {"bar": "missed, with an error in an additive's effect of 1.01 percentage points in alloys with Fe or Co, the only ones that missed, against a bar of 1 and 1.7 for predicting no change", "least_change_taken_as_resolved": "2.2 percentage points"}, "heat of reaction": {"bar": "missed, with an error in a change of 11 kJ for each mole of atoms, against a bar of 8 and 27 for predicting no change", "least_change_taken_as_resolved": "11.1 kJ/mol of atoms"}}}, "warnings": "The compound is in the lowest of the ordered structures that were tried, which isn't always the one that is known, and it may form only when hot or under pressure. Most measured compounds of Cu, Ni, Fe and Co give out more heat than is calculated, so a positive heat needn't mean that one doesn't form. The rivals are the elements and a list of binary compounds, calculated in the same way, with no solid solutions or ternary compounds. Phonons aren't tested.", "volume_change_on_forming_from_the_solid_elements_percent": -12.4, "heat_of_formation_kJ_per_mole_of_atoms": -7.9, "energy_above_its_rivals_kJ_per_mole_of_atoms": 5.51, "rivals_lowest_mixture_by_shares_of_the_atoms": {"Ni": 0.417, "Ni3Ga": 0.167, "NiIn": 0.417}, "largest_move_of_an_atom_on_relaxing_angstrom": 0.07, "largest_strain_of_the_cells_shape_percent": 0.4, "passes_the_test_of_stability": true, "test_of_stability": "On relaxing, no atom moves by over 0.6 Å and the cell's shape strains by at most 12%. The crystal also lies at most 5 kJ for each mole of atoms above its rivals, or, if the compound without additives already lies above its own rivals, at most 5 kJ more than that.", "volume_cubic_angstrom_per_atom": 12.405, "density_g_per_cm3": 9.484, "structure_before_relaxing": {"cell_angstrom": [[4.5422, 2.6225, 4.1525], [-4.5422, 2.6225, 4.1525], [0.0, -5.2449, 4.1525]], "symbols": ["Ga", "In", "Ni", "Ni", "Ni", "Ni", "Ni", "Ni", "In", "In", "Ni", "Ni", "Ni", "Ni", "Ni", "Ni", "In", "In", "Ni", "Ni", "Ni", "Ni", "Ni", "Ni"], "fractional_positions": [[-0.0, 0.0, -0.0], [0.16667, 0.5, 0.83333], [0.82344, 0.33333, 0.84323], [0.17656, 0.15677, 0.66667], [-0.0, 0.5099, 0.4901], [0.34323, 0.16667, 0.9901], [0.9901, 0.34323, 0.16667], [0.16667, 0.9901, 0.34323], [0.33333, 0.33333, 0.33333], [0.5, 0.83333, 0.16667], [0.15677, 0.66667, 0.17656], [0.5099, 0.4901, -0.0], [0.33333, 0.84323, 0.82344], [0.67656, 0.5, 0.32344], [0.32344, 0.67656, 0.5], [0.5, 0.32344, 0.67656], [0.66667, 0.66667, 0.66667], [0.83333, 0.16667, 0.5], [0.4901, 0.0, 0.5099], [0.84323, 0.82344, 0.33333], [0.66667, 0.17656, 0.15677], [0.0099, 0.83333, 0.65677], [0.65677, 0.0099, 0.83333], [0.83333, 0.65677, 0.0099]]}, "structure_after_relaxing": {"cell_angstrom": [[4.5385, 2.6203, 4.1723], [-4.5385, 2.6203, 4.1723], [0.0, -5.2406, 4.1723]], "symbols": ["Ga", "In", "Ni", "Ni", "Ni", "Ni", "Ni", "Ni", "In", "In", "Ni", "Ni", "Ni", "Ni", "Ni", "Ni", "In", "In", "Ni", "Ni", "Ni", "Ni", "Ni", "Ni"], "fractional_positions": [[-0.0, 0.0, -0.0], [0.16875, 0.5, 0.83125], [0.82916, 0.32636, 0.84604], [0.17084, 0.15396, 0.67364], [-0.0, 0.51331, 0.48669], [0.33546, 0.1616, 0.99461], [0.99461, 0.33546, 0.1616], [0.1616, 0.99461, 0.33546], [0.33556, 0.33556, 0.33556], [0.5, 0.83125, 0.16875], [0.15396, 0.67364, 0.17084], [0.51331, 0.48669, -0.0], [0.32636, 0.84604, 0.82916], [0.68248, 0.5, 0.31752], [0.31752, 0.68248, 0.5], [0.5, 0.31752, 0.68248], [0.66444, 0.66444, 0.66444], [0.83125, 0.16875, 0.5], [0.48669, -0.0, 0.51331], [0.84604, 0.82916, 0.32636], [0.67364, 0.17084, 0.15396], [0.00539, 0.8384, 0.66454], [0.66454, 0.00539, 0.8384], [0.8384, 0.66454, 0.00539]]}, "additives_sites": "One ordered arrangement, the lowest that the learned potential PET-MAD found on relaxing candidates. It also gave the starting volume.", "moments_from_a_parallel_start_bohr_magnetons": [-0.02, -0.02, 0.35, 0.35, 0.31, 0.35, 0.35, 0.35, -0.02, -0.02, 0.35, 0.31, 0.35, 0.31, 0.31, 0.31, -0.02, -0.02, 0.31, 0.35, 0.35, 0.35, 0.35, 0.35], "unused_percentage": "Where the design's additive is \"none\", nothing is added, and the percentage beside it has no effect.", "run_times": ["search of arrangements with the learned potential PET-MAD (24 atoms): 18 s on 16 vCPUs (AMD EPYC).", "r²SCAN relaxation of the cell, 2 runs (24 atoms): 687 to 960 s each on 16 vCPUs (AMD EPYC, Intel Xeon)."]}